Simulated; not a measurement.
{"film": "amorphous In–Ga–Zn oxide (In:Ga:Zn = 2:2:1)", "defect": "one added H", "method": "Plane-wave PAW DFT in VASP 6.6.1, with the potentials In_d, Ga_d_GW, Zn, O and H, at 450 eV, in a periodic amorphous cell of about 72 metal atoms, made self-consistent at the one k-point (¼, ¼, ¼). Each run begins with a rough one in PBEsol, which in a charged cell gives a BRMIX warning, as it starts from neutral atoms. Every run is a single point at a structure that r²SCAN relaxed in our DFT code, in a cell that a learned potential had quenched. A defect's structure is a minimum from a search about one site. It needn't be the lowest there, nor its charge the stable one. The cell has one defect for about 100 O, and a uniform background cancels any charge. Its O are matched to the perfect film's by the least movement, which also names any vacant site, and a distance from the defect is from the nearest of that site and its H. r²SCAN and LAK are meta-GGAs, and HSE06 is a screened hybrid. A quadrupole coupling, as NMR sees it, is C_Q = eQV_zz/h, where V_zz is the largest principal value in size of the electric field gradient at the nucleus, with the atoms at rest and no spin. η is that tensor's asymmetry, from 0 to 1, and near 1 the sign of C_Q means little. Q is 2.85783 for ²H, −25.58 for ¹⁷O, 772 for ¹¹⁵In, 107 for ⁷¹Ga and 122 for ⁶⁷Zn, in mb (Pyykkö, Mol. Phys. 116, 1328, 2018), the last good to 8%. The cores are frozen, so their polarisation is left out. The atoms described are any H, any hydroxyl's O, the nearest metal to any H on metal and, where electrons are trapped, the nearby metal or pair of metals whose spheres gain most s electrons in r²SCAN. Beside an H, those must also match the metals that hold the electrons in our DFT code. If that leaves no O or no metal, the most changed one is added, which is that within 4 Å whose 1s level the defect moves most, up or down. In, Ga and Zn count as bonded to O within 2.65, 2.35 and 2.5 Å, and to H within 2.45, 2.2 and 2.25, and H to O within 1.3.", "film's_making": "The film is modelled by 8 cubic, periodic and stoichiometric cells of 168 atoms, with no surface and no hydrogen of their own. A learned potential cooled each from a melt, at 10 K/ps from 1,900 to 700 K, at no pressure. r²SCAN relaxed the cells to zero pressure, though a cube keeps a shear stress of about 1 GPa, and aged them: it put a vacancy (neutral, and +2) or a proton at each O, or a hydride beside each metal atom, relaxed, undid that and relaxed again, and kept any form that was over 0.04 eV lower with no O–O or metal–metal bond. A wider search can still find lower ones. A sputtered or ALD film isn't made so, and its structure may differ.", "known_errors": "Against PySCF's r²SCAN with all electrons in 11 small molecules, the gradients at In, Ga and Zn were on average 10 to 12% too small with the usual potentials, and 2 to 4% with semicore ones, which free the next s and p shells. With either they were about 4% too small at O, and 3% too large at H. In four cells of amorphous InGaZnO₄, semicore potentials raised In's by 10%, Ga's by 9% and Zn's by 4%. No value here is corrected for that. In five defects' cells with the usual potentials, a cutoff of 600 eV or four k-points moved an element's in r²SCAN by under 1% on average. No larger cell was tried, and no second code has repeated a film.", "lab_check": "Against seven measured couplings of Zn, Ga and O in crystalline oxides and hydroxides, r²SCAN's median miss was 20%, which misses our bar of 15%, LAK's 20% and HSE06's 18%. r²SCAN's were 20 to 26% too small at three Ga, 43% at the one Zn, and up to 17% too large at three O. With semicore potentials, which we tried afterwards, its median miss was 18%. We found none at In or H, or in a film.", "series": "Quadrupole couplings: added H atoms in amorphous In–Ga–Zn oxide (In:Ga:Zn = 2:2:1)", "cell": {"name": "cell 8, site 157, from a search of the whole cell", "atoms_with_no_defect": "In28 Ga28 Zn14 O98", "side_Å": 12.98, "film's_density_g/cm³": 5.88}, "charge": "−1", "hydrogen_is": "a hydroxyl", "atoms_within_4_Å_of_the_defect_or_described_below,_by_their_numbers_in_this_cell,_xyz_in_Å": "H 168: 0.00 0.00 0.00; O 152: -0.93 -0.21 -0.19; O 99: 2.03 -0.47 0.58; In 13: -1.97 1.69 -0.42; O 157: 1.02 -2.00 -1.41; Ga 47: 2.26 -0.62 -1.27; O 95: 1.64 0.94 -1.97; In 17: -1.07 -1.98 -1.62; Ga 29: 1.55 0.11 2.30; In 21: 1.09 -2.46 0.76; O 154: 0.17 1.31 2.47; O 106: -0.88 2.14 -2.08; O 80: 0.87 -1.57 2.66; O 129: -0.86 -3.16 0.47; In 0: -2.42 -1.81 1.41; O 124: -1.40 -0.60 -3.10; In 15: 0.16 0.73 -3.48; In 4: -1.99 0.51 2.95; O 133: -2.63 2.00 1.50; O 125: -3.09 -2.16 -0.84; O 117: -3.60 0.70 -1.39", "about_this_form": ["Unlike most, this form came from a search of the whole cell, and its H lies within 3.5 Å of the site.", "Its H is bonded as at charge +1, and metals nearby trap the two further electrons. Except in Ga-rich films with no In, such forms nearly always lie over their site's form at +1 in HSE06, even with the Fermi level at the conduction edge.", "The film doesn't go back once this defect is undone, so its changes include a lasting rearrangement."], "nuclei": [{"nucleus": "²H of atom 168", "is": "a hydroxyl's H", "neighbours_(and_how_many_O_each_metal_has)": "nearest O at 0.970 and 2.17 Å; its O has In at 2.17 Å (5 O), In at 2.28 Å (6 O)", "C_Q_MHz": {"r²SCAN": 0.285, "LAK": 0.285, "HSE06": 0.287}, "η": {"r²SCAN": 0.06, "LAK": 0.06, "HSE06": 0.06}}, {"nucleus": "¹⁷O of atom 152", "is": "a hydroxyl's O", "neighbours_(and_how_many_O_each_metal_has)": "In at 2.17 Å (5 O), In at 2.28 Å (6 O); H at 0.970 Å", "from_the_defect_Å": 0.97, "in_the_perfect_film": "In at 2.13 Å (5 O), In at 2.14 Å (6 O), In at 2.29 Å (6 O)", "moved_from_there_Å": 0.65, "in_the_perfect_film_in_r²SCAN": {"C_Q_MHz": 4.05, "η": 0.57}, "C_Q_MHz": {"r²SCAN": -6.6, "LAK": -6.92, "HSE06": -6.61}, "η": {"r²SCAN": 0.9, "LAK": 0.81, "HSE06": 0.95}}, {"nucleus": "¹¹⁵In of atom 0", "is": "a metal with a share of the trapped electrons", "neighbours": "O at 2.07, 2.26, 2.37 and 2.56 Å; nearest metal In at 2.82 Å", "from_the_defect_Å": 3.34, "in_the_perfect_film": "O at 2.05, 2.11, 2.14, 2.20, 2.37 and 2.41 Å; nearest metal Ga at 3.11 Å", "moved_from_there_Å": 0.19, "s_electrons_gained_in_r²SCAN": 0.2, "in_the_perfect_film_in_r²SCAN": {"C_Q_MHz": -251, "η": 0.78}, "C_Q_MHz": {"r²SCAN": -408, "LAK": -421, "HSE06": -434}, "η": {"r²SCAN": 0.56, "LAK": 0.53, "HSE06": 0.54}}], "other_atoms_within_4_Å": {"columns": "the atom (and its neighbours), its distance from the defect in Å, C_Q in MHz in the perfect film in r²SCAN, the same here in r²SCAN, LAK and HSE06, and η here in r²SCAN", "rows": ["O 99 (InGa2) 2.16 -4.73 -4.56 -4.28 -4.70 0.71", "In 13 (5 O) 2.62 215 -298 -297 -316 0.66", "O 157 (In2Ga) 2.66 -4.13 -4.00 -3.74 -4.14 0.82", "Ga 47 (4 O) 2.67 10.4 15.2 15.2 15.7 0.36", "O 95 (InGa2) 2.73 5.49 5.63 5.25 5.81 0.49", "In 17 (6 O) 2.77 -138 -115 -113 -121 0.74", "Ga 29 (4 O) 2.77 13.6 13.7 13.7 14.4 0.20", "In 21 (5 O) 2.80 193 176 176 185 0.84", "O 154 (InGa2) 2.81 5.48 5.16 4.70 5.44 0.47", "O 106 (In2Ga) 3.11 4.78 4.58 4.23 4.82 0.72", "O 80 (In2Ga) 3.21 4.68 4.17 3.91 4.33 0.19", "O 129 (In3Ga) 3.31 2.42 2.43 2.25 2.61 0.89", "O 124 (In2Ga) 3.46 6.11 5.43 5.04 5.66 0.42", "In 15 (6 O, was 5 O) 3.56 148 -157 -155 -165 0.90", "In 4 (5 O) 3.59 -339 283 287 300 0.23", "O 133 (In3) 3.62 5.04 5.25 4.78 5.55 0.18", "O 125 (In3Ga) 3.87 -2.96 2.87 2.74 2.99 0.78", "O 117 (In2Ga) 3.92 4.22 5.15 4.74 5.42 0.72"]}, "run_times": ["r²SCAN ground state, with core levels and field gradients, in VASP, 2 runs (168 to 169 atoms): 721 to 729 s each on 16 vCPUs (AMD EPYC).", "LAK ground state, with core levels and field gradients, in VASP (169 atoms): 997 s on 16 vCPUs (AMD EPYC).", "HSE06 ground state, with core levels and field gradients, in VASP (169 atoms): 4,107 s on 16 vCPUs (AMD EPYC)."]}